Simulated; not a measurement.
{"formula": "TlGeVBr6", "space_group": "P312", "property": "magnetocrystalline anisotropy and orbital moments", "method": {"name": "r²SCAN with spin–orbit coupling, in the projected form, by second variation", "program": "dft", "known_error": "Our tests hardly cover such a crystal, and so don't give its error. r²SCAN has no unique form for spins that can tilt. On 60 random magnets with small cells, in the DFT code but with older PAW data and coarser k-meshes, the spin–orbit part in its multicollinear form, which we trust less, differed from the projected form's by a median of 21%, and had the other sign for 6. In the projected form, second variation came within 10% of self-consistent runs for 56 of the 58 of those that had both."}, "notes": ["These values belong to the calculated collinear order, which may well not be the real one, and another order would have others.", "With so heavy an element, second variation can be a third off a self-consistent result.", "None of the insulators with first-row d³ or high-spin d⁵ ions that we set against measurement had a measured anisotropy over 0.3 meV per magnetic atom. Where the calculated one was larger, PBE and r²SCAN have differed by as much as a factor of two or three.", "The anisotropy is for 0 K, and includes the dipolar energy. We haven't tested the orbital moments against measurements.", "The remaining notes are on the crystal's structure and ground state.", "In our tests on five chlorides and bromides, the gap in r²SCAN with a U was up to 1.5 eV too narrow.", "r²SCAN+U+rVV10 can choose the wrong magnetic order, or give one to a crystal that really has none."], "caution": "Some of these results are doubtful; see the notes after them.", "values": {"anisotropy_constant_MJ_per_m3": -0.2, "anisotropy_energy_meV_per_magnetic_atom": -0.37, "easy_plane_at_right_angles_to": "c", "direction_is_clear_of_the_known_error": null, "spin_magnetisation_T": 0.08, "orbital_moments_μB": {"spins along c": {"V": 0.002, "Br": 0.002}, "spins along [1 −1 0]": {"V": -0.043, "Br": 0.003}}}, "structure": {"cell": {"a": 6.924, "c": 6.97}, "sites": [["Tl", "1a", 0, 0, 0], ["Ge", "1d", "1/3", "2/3", 0.5], ["V", "1f", "2/3", "1/3", 0.5], ["Br", "6l", 0.3783, 0.0226, 0.7146]], "relaxed_in": "r²SCAN+U+rVV10 (U = 1 eV on V)", "starting_structure": "a calculated one from the Alexandria database"}, "ground_state": {"method": "r²SCAN+U+rVV10", "program": "dft", "energy_above_hull_meV_per_atom": 74, "magnetic_order": "ferromagnetic", "kind_of_order_is_decided_in_this_method": false}, "notes_on_the_results": {"notes": ["These values may be far off, even in sign, since it is an insulator whose V has 2 of one spin's d orbitals, and none of the other's, over 80% full.", "Spin–orbit coupling is added to the collinear state by second variation. In r²SCAN the spin moments within atomic spheres are V 1.89 μB. This calculation leaves out the U, so its moments and gap differ from the ground state's. Without spin–orbit coupling, and on a rough k-mesh, the gap is about 0.3 eV.", "The spins come out lying in the plane at right angles to c. Along c they cost 0.368 meV per magnetic atom more, so K = −0.204 MJ/m³, to within about 0.017 from the k-points and their smearing.", "In meV per magnetic atom, the energy along [1 −1 0] less that along c is made of −0.367 from spin–orbit coupling in second variation and −0.001 from the dipolar fields between the atoms (without a sample's shape). Half the change in each element's spin–orbit energy is Tl −0.010, Ge +0.002, V −0.267, Br −0.079. That splits what two elements cause together equally between them, and would add up to the first part if second order were exact.", "Orbital moments are means over a site's atoms, projected on orthogonalised (Löwdin) atomic orbitals, in second variation, and positive where parallel to the atom's spin.", "The anisotropy field 2|K|/M would be 6.4 T, but no field, magnetic hardness or energy product is given as a value where μ₀M is under 0.2 T.", "The dipolar part is summed over the spin density of the run without spin–orbit coupling. It leaves out each atom's field on itself, taking an atom to be all the points that lie nearest to it. With touching spheres as the atoms, it would be −0.002 meV per magnetic atom, in place of −0.001.", "In its projected form, r²SCAN sees the spin density only along the direction that is being tested, so a tilt of the spins away from that direction has no exchange field.", "The finest k-mesh has 512 points, with a smearing of 0.05 eV. The directions are compared by their free energies at that smearing. The PAW data and the cutoff, of 429 eV, are the defaults of the DFT code.", "The remaining notes are on the crystal's structure and ground state.", "The magnetic order is undecided, since the lowest states are too close to rank with confidence.", "The gap depends on the order: in r²SCAN+U+rVV10 and on the same k-points, another state, with opposed spins and no net moment, has a gap that is 0.12 eV wider."]}, "run_times": {"this_property": ["r²SCAN single point (9 atoms, 4×4×4 k-mesh, spin-polarised): 61 s on 4 vCPUs (Intel Xeon).", "NumPy and SciPy, dipolar sum over the spin density: 18 s on 4 vCPUs (Intel Xeon).", "r²SCAN single point with force-theorem magnetic anisotropy, continued from the converged state (9 atoms, 4×4×4 k-mesh, 8×8×8 k-mesh for the non-self-consistent bands, spin-polarised): 3.6 min on 4 vCPUs (Intel Xeon).", "Together these used 20 vCPU-minutes."]}}